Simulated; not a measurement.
{"formula": "VO2", "space_group": "P2_1/c", "property": "a calculation that gave no result", "of": {"calculation": "a search for hops in a learned potential", "settings": {"ion": "O", "by": "interstitial"}}, "method": {"name": "a search for hops in a learned potential, for the crystal as relaxed in r²SCAN+U (U = 1 eV on V)", "program": "UPET 0.3.1, and the DFT code"}, "notes": ["The remaining notes are on the crystal's structure and ground state.", "r²SCAN+U can choose the wrong magnetic order, or give one to a crystal that really has none.", "A U can give moments to a compound with one d electron that really has none, as it does the metal SrVO₃, and VO₂, whose ions really pair."], "caution": "The crystal's structure or ground state is in some doubt; see the notes after the results.", "structure": {"cell": {"a": 5.362, "b": 4.458, "c": 5.351, "beta": 111.95}, "sites": [["V", "4e", 0.2482, 0.01, 0.2363], ["O", "4e", 0.1021, 0.7019, 0.4053], ["O", "4e", 0.4018, 0.2006, 0.6085]], "relaxed_in": "r²SCAN+U (U = 1 eV on V)", "starting_structure": "a measured one from the Crystallography Open Database"}, "ground_state": {"method": "r²SCAN+U", "program": "dft", "energy_above_hull_meV_per_atom": 0, "magnetic_order": "ferromagnetic", "kind_of_order_is_decided_in_this_method": false}, "notes_on_the_results": {"notes": ["No barrier is given for interstitial O, since the search in the learned potential failed to reach the saddle of a hop that may decide the barrier. So DFT had no sound path to calculate. The search ran in the learned potential PET-OMat, in a supercell of 72 atoms that repeats every 8.9 Å, with the crystal's lattice held. The interstitial and its saddles were then relaxed again in a cell of 288 atoms (13.4 Å), whose energies are given. The potential has no notion of charge. The interstitial can rest in several forms. Form A is at (0.33, 0.41, 0.15), with 3 V at 2.07 to 2.15 Å and 1 O at 1.43 Å. Form B, which is as low, is at (0.47, 0.18, 0.05), with 3 V at 2.07 to 2.14 Å and 1 O at 1.44 Å. Form C, which is as low, is at (0.04, 0.82, 0.45), with 3 V at 2.09 to 2.12 Å and 1 O at 1.43 Å. Form D, which is as low, is at (0.16, 0.59, 0.34), with 3 V at 2.08 to 2.12 Å and 1 O at 1.43 Å. Energies are counted from the interstitial's lowest form. The interstitial's lowest hops are one from form A to form A, of 2.51 Å, with its saddle at 0.92 eV; one from form A to form D, of 2.42 Å, at 0.93 eV; one from form B to form C, of 2.49 Å, at 0.93 eV; one from form A to form D, of 2.24 Å, at 0.94 eV in the smaller cell; one from form B to form C, of 2.50 Å, at 0.94 eV. A saddle that is given only for the smaller cell couldn't be followed into the larger. Of 40 candidate hops, 17 were followed to a saddle. As the potential relaxes them, without DFT, the hops that it followed to a saddle cross the crystal along c at 0.92 eV, which is at best an upper limit. That figure doesn't count as a value. Halfway along, and roughly relaxed by the potential in the smaller cell, 2 hops whose saddles weren't reached lie at 0.01 eV and 0.44 eV. The search broke down there, so that is no result. Every barrier, place, length and energy here, but the perfect crystal's, comes from structures that the learned potential relaxed and DFT didn't. Fixed settings of the search for hops, unless a run says otherwise: BFGS relaxes the defect's forms to 0.015 eV/Å or for 150 steps, whichever comes first. A band starts with 5 to 9 images between its ends, and has springs of 1 eV/Å² and the improved tangent. FIRE moves it to 0.3 eV/Å or for 25 steps, and then, with its top image climbing and looser limits for the others, to 0.04 eV/Å or for 80 steps. A band that passes a resting place is split there. A top image that hasn't settled is then moved on its own, by BFGS. A hop is given up if its ends relax to other places, if over 0.12 eV/Å is left on its top image, or if an atom jumps over 2.2 Å between images. In a larger cell BFGS relaxes each form and saddle to 0.01 eV/Å or for 110 steps, with a saddle kept from moving along its band. Any band still running 120 minutes into the search is stopped, and so is any relaxation at 180 minutes. Within one search, any second potential only recalculates the energies, with no atom moved, and its figures aren't given here.", "The remaining notes are on the crystal's structure and ground state.", "The magnetic order is undecided, since the lowest states are too close to rank with confidence.", "The gap depends on the order: in r²SCAN+U and on the same k-points, another state, with opposed spins and no net moment, has a gap that is 0.41 eV wider."]}, "run_times": {"this_calculation": ["The learned potential PET-OMat, relaxations and nudged elastic bands for an interstitial's hops (73 atoms, at least 17 paths, minima and saddles relaxed again with 289 atoms): 73 min on 16 vCPUs (AMD EPYC)."]}}